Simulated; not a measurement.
{"formula": "Cs2K12Se7", "space_group": "P-6", "property": "orbital make-up of the electronic states", "method": {"name": "r²SCAN+rVV10, with Löwdin's projections of the states", "program": "our DFT code", "known_error": "In our tests on 61 crystals, our DFT code and VASP agreed within 0.05 eV on a centre and 1 point on a share nine times in ten, but another choice of orbitals often changes a share by 10 to 60% of itself, and typically moves a centre by 0.1 eV, or by 0.3 for an early metal's d and 0.7 for a metal's p."}, "notes": ["Our DFT code projects the states on free atoms' orbitals, made orthogonal by Löwdin's method, and our own script averages over energy, so counts and shares are approximate.", "A shell's centre is the mean energy of the middle 80% of its filled states, over all its element's atoms, and its marks are the means around their 10% and 90% points. Its count includes its share of the bonds, so a formally empty shell has one too.", "Energies are from the valence-band top, and states are counted down to −17 eV. A shell may have gaps between its marks, so its centre is a mean and needn't be a level. Weight in a distant band can pull a mark far out, and the centre too.", "The shares of the highest filled and the lowest empty state are means over any states that are degenerate with them. Those within 0.3 eV can differ, since a flatter band nearby can outweigh that state.", "The empty d shell of Cs isn't projected on, so the other atoms' shares take in part of that weight.", "These states are calculated without spin–orbit coupling, which would split Cs 5p and Se 4p.", "The remaining notes are on the crystal's structure and ground state.", "The gap in r²SCAN+rVV10 is typically 20 to 30% too narrow, by our tests."], "caution": "Some of these results are doubtful; see the notes after them.", "structure": {"cell": {"a": 13.037, "c": 5.028}, "sites": [["Cs", "1a", 0, 0, 0], ["Cs", "1d", "1/3", "2/3", 0.5], ["K", "3j", 0.0973, 0.3948, 0], ["K", "3j", 0.3889, 0.2148, 0], ["K", "3k", 0.0566, 0.7734, 0.5], ["K", "3k", 0.5479, 0.1143, 0.5], ["Se", "1e", "2/3", "1/3", 0], ["Se", "3j", 0.0819, 0.6303, 0], ["Se", "3k", 0.2579, 0.047, 0.5]], "relaxed_in": "r²SCAN+rVV10", "starting_structure": "a calculated one from the Alexandria database"}, "values": {"filled_shells": {"Cs 5p": {"electrons_per_atom": 6.0, "centre_eV": -8.57, "lower_mark_eV": -8.8, "upper_mark_eV": -8.4}, "K 3p": {"electrons_per_atom": 6.0, "centre_eV": -13.5, "lower_mark_eV": -13.8, "upper_mark_eV": -13.3}, "Se 4p": {"electrons_per_atom": 5.4, "centre_eV": -0.49, "lower_mark_eV": -0.9, "upper_mark_eV": -0.1}}, "shares_within_0.3_eV_of_the_valence_band_top_percent": {"Se 4p": 95, "the rest": 5}, "shares_within_0.3_eV_of_the_conduction_band_bottom_percent": {"Se 4p": 4, "the rest": 96}, "shares_of_the_highest_filled_state_percent": {"Se 4p": 97, "the rest": 3}, "shares_of_the_lowest_empty_state_percent": {"the rest": 100}}, "ground_state": {"method": "r²SCAN+rVV10", "program": "our DFT code", "energy_above_hull_meV_per_atom": 15, "magnetic_order": "none"}, "notes_on_the_results": {"notes": ["The highest energy at which Cs 5p holds most of the states is −8.27 eV, and the next band begins 7.15 eV above that. The highest energy at which K 3p holds most of the states is −13.22 eV, and the next band begins 2.50 eV above that.", "The rest of the states lies in shells that aren't named, such as most elements' outer s, or in no orbital, as between the atoms. At the conduction-band bottom it is so large that the named shells are a poor description. Most metals' empty p shells aren't projected on, so their neighbours' counts and shares take in part of that weight."]}, "run_times": {"this_property": ["Our DFT code, r²SCAN+rVV10 single point with density of states (21 atoms, 45 k-points, 275-point k-mesh for the density of states): 2.3 min on 16 vCPUs (Intel Xeon)."]}}